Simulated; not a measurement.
{"formula": "Sc2WO6", "space_group": "P4_2/mnm", "property": "point defect", "of": {"defect": "Nb on W's site"}, "method": {"name": "HSE06 supercell at one k-point, with the atoms held where r²SCAN left them after a search in PBEsol, and corrected for its size", "program": "VASP 6.6.1, with our DFT code for the band gap and the permittivities, and pydefect 0.10.1 for the correction"}, "notes": ["Charges from +1 to −1 were calculated, in a supercell of 72 atoms whose images lie 9.5 Å apart. There, at one mean-value k-point, away from Γ, VASP relaxed nine defect structures with PBEsol, and then, with r²SCAN, the best at each charge that the defect held. A relaxation stops, often at its first step in the second functional, once it is predicted to gain under 4 meV more in the first or 8 meV in the second, and that gain is counted. One that runs out of steps may have up to 50 meV left. The size correction (after Kumagai and Oba) uses a static permittivity of 34.", "Where Nb has a partly filled d or f shell, its levels are less sure, since its structures and spins come from semilocal functionals, and a hybrid too can misplace such a shell.", "Only the nearest neighbours are listed, so longer bonds may be left out.", "In such a compound of W, HSE06's gap may be too wide as well as too narrow, and the levels' depths err with it.", "The remaining notes are on the crystal's structure and ground state.", "The gap in r²SCAN is typically 20 to 30% too narrow, by our tests.", "With spin–orbit coupling a gap in r²SCAN is usually too narrow, so it needn't be nearer the real one than the gap without."], "caution": "Some of these results are doubtful; see the notes after them.", "structure": {"cell": {"a": 4.755, "c": 9.333}, "sites": [["Sc", "4e", 0, 0, 0.3336], ["W", "2a", 0, 0, 0], ["O", "4f", 0.2875, 0.2875, 0], ["O", "8j", 0.3102, 0.3102, 0.347]], "relaxed_in": "r²SCAN", "starting_structure": "a calculated one from the Alexandria database"}, "values": {"host_band_gap_eV": 3.93, "stable_charges": null, "transition_levels": [{"charges": "0/-1", "above_valence_band_eV": null, "below_conduction_band_eV": null}]}, "ground_state": {"method": "r²SCAN", "program": "our DFT code", "energy_above_hull_meV_per_atom": 9, "magnetic_order": "none"}, "notes_on_the_results": {"notes": ["VASP then ran HSE06 on two of the defect's structures and on the perfect cell, with the atoms held. Those are the states that were stable in r²SCAN or might become so, with any other spin that lay lowest in PBEsol but that neither of the two could hold, and the hybrid hasn't tested any other charge. The valence-band top is the perfect cell's highest level, moved by r²SCAN's step from its k-point to the true top, and the gap of 3.9 eV is HSE06's by our DFT code. These values leave out spin–orbit coupling, which narrows the ground state's gap by 0.10 eV.", "The study in r²SCAN has these doubts. A hole traps itself beside it by 0.40 eV, and in the perfect crystal by 0.43 eV, so the defect hardly binds it, and the energy and levels at a charge of 0 aren't counted. The hybrid ran only on its structures, so a level beside a charge of 0 isn't settled here either.", "As the Fermi level rises through the gap, the defect's charge seems to go from 0 to −1. (0/−1) isn't settled, and came out 0.32 eV above the valence-band top and 3.61 eV below the conduction-band bottom. No positive state was found to be stable in the gap (but no starting structure put a second hole into the first one's distortion).", "Counting from the valence-band top, the study from r²SCAN's energies, in the same gap, has (0/−1) at 0.40 eV. That study's energy at a charge of 0 isn't plain r²SCAN's, whose self-interaction tends to spread a carrier. The trapped hole's energy is taken from its orbital, as calculated in the same structure without that carrier. Not all of that study's levels are settled.", "At a charge of −1, it has 6 O at 2.00 Å, where W had 6 O at 1.92 Å. At a charge of 0, with one unpaired electron and 66% of the atoms' spin on one O, it has 6 O at 1.91 to 2.15 Å, where W had 6 O at 1.92 Å.", "With self-interaction taken out, the study in r²SCAN traps a hole 0.40 eV from the valence-band top, at a charge of 0. Methods can differ by half an eV or more on such a carrier, even on one structure.", "The remaining notes are on the crystal's structure and ground state.", "The crystal lies 9 meV per atom above another structure of this formula, one built by analogy with a form of Sc₂TeO₆, in space group P321."], "on_the_method": {"known_error": "Only two deep acceptors' levels were checked, which were 0.06 and 0.13 eV deeper than measured."}}, "run_times": {"this_property": ["Our DFT code, r²SCAN single point (18 atoms, 75 k-points): 6 s on 4 vCPUs (AMD EPYC).", "Our DFT code, HSE06 single point with band energies (18 atoms, 75 k-points, bands at 3 k-points): 92 s on 16 vCPUs (AMD EPYC).", "Our DFT code, r²SCAN single point with band energies (18 atoms, 108 k-points, bands at 4 k-points): 9 s on 4 vCPUs (AMD EPYC).", "Our DFT code, r²SCAN DFPT Γ-point phonons, permittivity and Born charges with their ground state (18 atoms, 64 k-points, further k-points of its own for the field's response): 36 s on 16 vCPUs (AMD EPYC).", "pydefect, finite-size charge corrections, 13 runs: 2 to 4 s each on 4 vCPUs (AMD EPYC), summing to 40 s.", "Its runs, timed or not, include those on the perfect crystal, and the semilocal search for the defect's structures."]}}